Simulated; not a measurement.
{"formula": "Cu2PtSi", "space_group": "Immm", "property": "plasma frequency and Fermi velocity", "method": {"name": "r²SCAN", "program": "The DFT code and BoltzTraP2 26.3.1", "known_error": "In our tests on 28 metals, its plasma frequencies missed the measured ones by 13% in the median and were mostly too high, most of all in the magnets Fe and FeSn, at 1.7 and 2.6 times the measured."}, "notes": ["BoltzTraP2 interpolated the bands from 1586 irreducible k-points. The sums over the Fermi surface are at 300 K, without spin–orbit coupling. The plasma frequency is Drude's, unscreened. All electrons are taken to have one mean free path λ, which isn't calculated. Correlations that make electrons heavier are left out."], "structure": {"cell": {"a": 3.38, "b": 3.727, "c": 8.046}, "sites": [["Cu", "4i", 0, 0, 0.2605], ["Pt", "2b", 0, 0.5, 0.5], ["Si", "2d", 0.5, 0, 0.5]], "relaxed_in": "r²SCAN", "starting_structure": "a calculated one from the Alexandria database"}, "values": {"plasma_frequency_eV": 6.83, "rms_fermi_velocity_1e5_m_per_s": 9.25, "resistivity_times_mean_free_path_1e-16_ohm_m2": 10.2, "lowest_plasma_frequency_eV": 4.9, "highest_plasma_frequency_eV": 7.71, "resistivity_times_mean_free_path_along_best_axis_1e-16_ohm_m2": 8.25, "resistivity_times_mean_free_path_along_worst_axis_1e-16_ohm_m2": 16.4}, "ground_state": {"method": "r²SCAN", "program": "dft", "energy_above_hull_meV_per_atom": 80, "magnetic_order": "none"}, "notes_on_the_results": {"notes": ["The plasma frequency is 7.71 eV along a, 7.50 along b and 4.90 along c, with a root mean square of 6.83. On their own k-mesh, these sums have 0.26 states per eV and atom at the Fermi level.", "The resistivity times λ is 8.25 × 10⁻¹⁶ Ω m² along a, 8.87 along b and 16.4 along c, with a harmonic mean of 10.2."]}, "run_times": {"this_property": ["r²SCAN single point with band energies, 4 runs (4 atoms, 864 k-points): from 12 s (bands at 320 k-points) to 24 s (bands at 598 k-points) on 4 vCPUs (AMD EPYC), summing to 70 s.", "r²SCAN single point with band energies (4 atoms, 864 k-points, bands at 1,586 k-points): 8 s on 16 vCPUs (AMD EPYC).", "BoltzTraP2, band interpolation and Boltzmann transport, 3 runs (4 atoms, 3 bands): from 7 s (598 irreducible k-points) to 14 s (1,586 irreducible k-points) on 4 vCPUs (AMD EPYC), summing to 29 s.", "Together these used 8.7 vCPU-minutes."]}}